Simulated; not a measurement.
{"kind": "a ferroelectric domain wall in a random alloy", "material": "Al₀.₅₄₆Sc₀.₄₅₄N", "phase": "wurtzite (P6₃mc), whose non-polar parent has flat hexagonal layers. That phase is assumed, and needn't be the stable one, nor switch in practice", "condition": "on its own relaxed lattice", "wall": "180° wall on (10-10), the zigzag inversion boundary IDB*", "method": "Plane-wave PAW DFT at 0 K, with no applied field and no zero-point energy, in the DFT code, whose builds are named with the runs below. The main method is r²SCAN+rVV10, on whose forces the structures were relaxed. The periodic cell has 216 sites and two walls, and is 26 Å long. It holds one random arrangement (number 1), with the guests spread evenly over the planes, and its lattice is the single domain's, relaxed in the host's shape. The wall's energy is the mean of four walls, from two cells in which the domains have changed places, so that the alloy's local preference for either domain cancels. One wall was then put at four places, 2.9 Å apart, which climbing elastic bands join, with the wall held flat, so that all the rows of atoms in one plane reverse together. A wall that moves row by row meets lower barriers. The learned potential PET-MAD proposed starts and steps. It relaxed 6 shaken copies of each single domain, 11 of each place of the wall and several starting paths for each band, and DFT tried the lowest. A copy of a single domain in which a row had reversed wasn't counted, though in a rich alloy one can be lower. The values in r²SCAN, PBEsol, LDA and HSE06 are single points on the main method's structures, stretched as each one's lattice of the pure host is, which tend to agree better than separate relaxations would. In a rich alloy the pure host's stretch leaves the other methods under stress. The DFT code's energies are on a shifted 2×2×1 k-mesh, at a cutoff of 540 eV (510 in HSE06). Its search for lower electronic states was on for each of those points, which were closed shells, without spin.", "numerical_checks": "One arrangement in a small cell is only a sample. Along one series of AlScN the wall's energy strayed from a smooth trend by up to about 20%. Barriers hold only for the cell that is named, since in AlN eight lone defects' effects on one changed by 100% of their mean size, on average, in a cell of twice the area.", "series": ["The 180° wall on (10-10), the zigzag inversion boundary IDB*, in AlN alloyed with Sc, in arrangement 1, changing the share of its Al that is replaced", "The 180° wall on (10-10), the zigzag inversion boundary IDB*, in AlN with about 46% of its Al replaced, in arrangement 1, changing the guests"], "lab_check": "No measured barrier or binding energy was found, nor any directly measured wall energy, so those are unchecked. The main method met five of six marks on walls' structure and gap, which were set beforehand. At GaN's (10-10) wall one domain's Ga layers lie 7.5 pm along c from the other's N layers, against a measured 8 ± 1 (7% less), and the wall expands by 4.7 pm, against 0 ± 4, which is the miss (1.7% of the planes' spacing; Labat et al., doi:10.1021/acsnano.5b03857). That plane is lower than (11-20), as is seen. The gap there is unchanged within 0.4%, where luminescence suggests a fall of 0.55% (arXiv:1607.04036). That met its mark only barely, so small changes of a gap shouldn't be trusted. In GaN with 31% Sc, the steps between facing columns are 2% larger for the metals, and 15% smaller for N, than those imaged in a film that its authors modelled at that share (arXiv:2312.08645).", "wall_energy_mJ_per_m2": {"r²SCAN+rVV10": 181, "r²SCAN": 176, "PBEsol": 165, "LDA": 173, "HSE06": 173}, "mean_barrier_of_the_three_steps_in_both_directions_mJ_per_m2": {"r²SCAN+rVV10": 201, "r²SCAN": 203, "PBEsol": 179, "LDA": 188, "HSE06": 198}, "agreement": "The methods agree on the sign of the wall's energy, and span 9% of the largest value. The methods agree on the sign of the mean barrier to one step of the wall, and span 12% of the largest value.", "frame": "The wall lies in the xy plane, with the domain A above it and B below, and a step moves it upwards, so that B grows. From the non-polar parent, A's cations are shifted against its anions towards +x, and B's towards −x, and at a 90° wall both towards +z as well. A row is a line of atoms along x.", "steps": [{"band": 1, "cations_in_the_rows_that_reverse": {"Sc": 5, "Al": 7}, "barrier_upwards_and_downwards_eV": {"r²SCAN+rVV10": [1.357, 1.221], "r²SCAN": [1.38, 1.234], "PBEsol": [1.227, 1.092], "LDA": [1.244, 1.116], "HSE06": [1.357, 1.201]}}, {"band": 2, "cations_in_the_rows_that_reverse": {"Al": 6, "Sc": 6}, "barrier_upwards_and_downwards_eV": {"r²SCAN+rVV10": [1.34, 1.159], "r²SCAN": [1.36, 1.179], "PBEsol": [1.219, 1.047], "LDA": [1.245, 1.078], "HSE06": [1.342, 1.156]}}, {"band": 3, "cations_in_the_rows_that_reverse": {"Al": 7, "Sc": 5}, "barrier_upwards_and_downwards_eV": {"r²SCAN+rVV10": [1.215, 1.126], "r²SCAN": [1.218, 1.122], "PBEsol": [1.066, 1.005], "LDA": [1.117, 1.049], "HSE06": [1.16, 1.072]}}], "in_r²SCAN+rVV10": {"lattice_Å": {"a": 3.337, "c": 4.922}, "shift_between_the_domains_as_a_share_of_the_pure_host's": 0.775, "wall's_area_in_the_cell_Å2": 98.5, "pure_host's_wall_energy_mJ_per_m2": 257, "bonds_and_charges": {"about": "An ion's neighbours are the counter-ions within 1.27 times the mean of its three shortest bonds.", "in_a_single_domain": {"Al": {"ions_by_number_of_neighbours": {"4": 59}, "shortest_mean_longest_bond_Å": [1.838, 1.916, 2.043], "least_and_most_Bader_charge": [2.48, 2.5]}, "N": {"least_and_most_Bader_charge": [-2.5, -1.8]}, "Sc": {"ions_by_number_of_neighbours": {"4": 42, "5": 7}, "shortest_mean_longest_bond_Å": [2.005, 2.102, 2.664], "least_and_most_Bader_charge": [1.86, 1.91]}}, "within_2.9_Å_of_the_walls": {"Al": {"ions_by_number_of_neighbours": {"4": 26}, "shortest_mean_longest_bond_Å": [1.824, 1.913, 2.052], "least_and_most_Bader_charge": [2.48, 2.5]}, "N": {"least_and_most_Bader_charge": [-2.5, -1.82]}, "Sc": {"ions_by_number_of_neighbours": {"4": 17, "5": 5}, "shortest_mean_longest_bond_Å": [2.009, 2.108, 2.625], "least_and_most_Bader_charge": [1.87, 1.91]}}}}, "gap_on_the_k-mesh,_which_misses_Γ,_in_a_single_domain_and_with_the_walls_eV": {"r²SCAN+rVV10": [3.65, 3.52], "HSE06": [4.55, 4.41]}, "structure_in_r²SCAN+rVV10": {"about": "The atoms within 2.9 Å of the plane where the domains were joined, in Å.", "cell": [[9.844, 0.0, 0.0], [0.0, 10.01, 0.0], [-0.092, 1.638, 26.027]], "atoms": ["Sc -0.168 6.538 -1.958", "N 2.637 6.749 -1.887", "Al -0.324 -0.034 -1.938", "N 2.652 -0.247 -2.059", "Al -0.324 3.388 -1.935", "N 2.818 3.341 -2.105", "Al 4.613 6.636 -1.892", "N 7.609 6.446 -2.003", "Sc 4.781 -0.086 -1.952", "N 7.604 0.094 -1.835", "Al 4.676 3.365 -1.951", "N 7.623 3.363 -1.924", "Al 2.115 8.309 -1.003", "N 0.100 8.413 -0.888", "Sc 2.241 1.610 -1.199", "N 0.149 1.665 -1.297", "Sc 2.384 4.956 -0.910", "N 0.233 4.829 -0.852", "Sc 7.322 8.278 -0.912", "N 5.224 8.153 -1.014", "Al 7.170 1.740 -1.040", "N 5.210 1.782 -1.072", "Al 7.028 4.925 -1.031", "N 5.013 4.995 -0.968", "Al 0.315 8.274 1.026", "N 2.302 8.200 0.897", "Sc 0.001 1.702 0.837", "N 2.110 1.708 0.826", "Al 0.313 5.057 1.034", "N 2.198 5.123 1.121", "Sc 4.999 8.335 1.012", "N 7.127 8.490 1.148", "Sc 5.231 1.743 0.966", "N 7.477 1.701 0.948", "Al 5.186 4.961 0.967", "N 7.109 4.838 0.870", "Sc 2.479 10.051 1.921", "N -0.109 9.871 2.016", "Sc 2.554 3.331 1.987", "N -0.169 3.487 1.986", "Al 2.788 6.647 1.931", "N -0.234 6.690 1.893", "Al 7.762 10.040 1.974", "N 4.532 10.119 1.903", "Al 7.760 3.392 1.915", "N 4.630 3.442 1.870", "Sc 7.527 6.613 1.921", "N 4.736 6.507 1.983"]}, "run_times": ["r²SCAN+rVV10 relaxation of the unit cell, with starts or steps proposed by the learned potential PET-MAD, and its Berry phases (4 atoms): 26 s on 8 vCPUs (AMD EPYC).", "r²SCAN+rVV10 relaxations and elastic bands of a clean wall in the DFT code, with starts or steps proposed by the learned potential PET-MAD (36 atoms): 259 s on 8 vCPUs (AMD EPYC).", "r²SCAN+rVV10 single points, with a search for lower electronic states, 2 runs (36 to 216 atoms): 39 to 2,707 s each on 8 vCPUs (AMD EPYC).", "r²SCAN+rVV10 relaxations of the alloy's two single domains, in the DFT code, with starts or steps proposed by the learned potential PET-MAD (216 atoms): 497 s on 8 vCPUs (AMD EPYC).", "r²SCAN+rVV10 relaxations of the alloy with the wall at one place, in the DFT code, with starts or steps proposed by the learned potential PET-MAD, 5 runs (216 atoms): 250 to 289 s each on 8 vCPUs (AMD EPYC).", "r²SCAN+rVV10 elastic bands of one step of the wall, in the DFT code, with starts or steps proposed by the learned potential PET-MAD, 3 runs (216 atoms): 1,846 to 1,877 s each on 8 vCPUs (AMD EPYC).", "r²SCAN relaxation of the unit cell, with starts or steps proposed by the learned potential PET-MAD, and its Berry phases (4 atoms): 22 s on 8 vCPUs (AMD EPYC).", "r²SCAN single points, with a search for lower electronic states (216 atoms): 2,101 s on 8 vCPUs (AMD EPYC).", "PBEsol relaxation of the unit cell, with starts or steps proposed by the learned potential PET-MAD, and its Berry phases (4 atoms): 20 s on 8 vCPUs (AMD EPYC).", "PBEsol single points, with a search for lower electronic states (216 atoms): 489 s on 8 vCPUs (AMD EPYC).", "LDA relaxation of the unit cell, with starts or steps proposed by the learned potential PET-MAD, and its Berry phases (4 atoms): 17 s on 8 vCPUs (AMD EPYC).", "LDA single points, with a search for lower electronic states (216 atoms): 573 s on 8 vCPUs (AMD EPYC).", "HSE06 relaxation of the unit cell, with starts or steps proposed by the learned potential PET-MAD (4 atoms): 19 s on 8 vCPUs (AMD EPYC).", "HSE06 single points, with a search for lower electronic states (216 atoms): 166 s on one H200."]}